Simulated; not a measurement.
{"formula": "AgC5O3NH4S", "space_group": "C2", "property": "dielectric response", "method": {"name": "r²SCAN perturbation theory for the field, and r²SCAN+rVV10 finite displacements for the vibrations, at 0 K", "program": "dft", "known_error": "In our tests against measurements, in r²SCAN, electronic permittivities under 5, in transition metals' compounds, were typically 10% off (4 crystals), but no tested crystal was molecular or hydrogen-bonded."}, "notes": ["Harmonic stretches of bonds to H lie several per cent above the real ones.", "The indices and the reflectance, at normal incidence, hold well below the gap and above the vibrations, and the polarisability is by Clausius and Mossotti's relation. A single permittivity is a mean over directions, and the single index and the reflectance follow from the mean electronic permittivity. The principal indices are listed lowest first, and the birefringence is their spread.", "Tensors have x along a and y in the plane of a and b, and a Born tensor is that of the atom at its site's listed position, with a row for each direction of the field. An element's sites are numbered in the structure's order.", "The listed frequencies are harmonic, at Γ and transverse, with each degenerate set given once. Stability away from Γ wasn't calculated.", "The remaining notes are on the crystal's structure and ground state.", "r²SCAN+rVV10 puts Cu's and Ag's filled d levels too high, so such a compound's gap is typically 0.6 to 1.1 eV too narrow, and can close."], "structure": {"cell": {"a": 14.829, "b": 5.332, "c": 7.956, "beta": 95.23}, "sites": [["Ag", "2a", 0, 0, 0], ["Ag", "2b", 0, 0.1071, 0.5], ["C", "4c", 0.1434, 0.2584, 0.2575], ["C", "4c", 0.165, 0.8707, 0.3848], ["C", "4c", 0.2174, 0.5429, 0.7646], ["C", "4c", 0.2278, 0.2491, 0.1952], ["C", "4c", 0.2498, 0.3485, 0.6707], ["O", "4c", 0.0474, 0.6415, 0.6889], ["O", "4c", 0.0889, 0.2583, 0.8448], ["O", "4c", 0.1078, 0.6678, 0.9853], ["N", "4c", 0.1132, 0.075, 0.3532], ["H", "4c", 0.0988, 0.4172, 0.2314], ["H", "4c", 0.1358, 0.7252, 0.4582], ["H", "4c", 0.2092, 0.1828, 0.6425], ["H", "4c", 0.2499, 0.9005, 0.8817], ["S", "4c", 0.105, 0.528, 0.8264]], "relaxed_in": "r²SCAN+rVV10", "starting_structure": "a measured one from the Crystallography Open Database"}, "values": {"static_permittivity": null, "electronic_permittivity": 3.2, "ionic_permittivity": null, "refractive_index": 1.79, "principal_refractive_indices": [1.65, 1.767, 1.937], "birefringence": 0.287, "reflectance_below_the_gap": 0.08, "electronic_polarisability_Å3_per_formula_unit": 15.8, "static_permittivity_tensor": null, "electronic_permittivity_tensor": [[3.62, 0, -0.34], [0, 3.12, 0], [-0.34, 0, 2.85]], "born_charges_e": [{"site": "Ag1", "mean": 1.37, "tensor": [[1.48, 0, -0.31], [0, 1.58, 0], [-0.45, 0, 1.06]]}, {"site": "Ag2", "mean": 1.04, "tensor": [[0.91, 0, 0.05], [0, 1.05, 0], [0.07, 0, 1.15]]}, {"site": "C1", "mean": 0.18, "tensor": [[0.4, 0.26, -0.21], [-0.33, 0.06, 0.09], [0.15, -0.15, 0.09]]}, {"site": "C2", "mean": 0.18, "tensor": [[0.34, -0.29, 0.08], [0.35, 0.16, -0.15], [-0.21, 0.07, 0.03]]}, {"site": "C3", "mean": 0.0, "tensor": [[0.15, -0.05, 0.1], [0.01, 0.04, 0.16], [-0.05, 0.17, -0.19]]}, {"site": "C4", "mean": -0.28, "tensor": [[-0.63, 0.05, 0.15], [0.44, -0.16, -0.18], [-0.07, 0.04, -0.04]]}, {"site": "C5", "mean": -0.27, "tensor": [[-0.51, -0.04, 0.08], [0.42, -0.12, -0.19], [0.33, -0.02, -0.18]]}, {"site": "O1", "mean": -1.45, "tensor": [[-1.61, 0.24, -0.39], [0.17, -1.24, 0.38], [-0.25, 0.32, -1.49]]}, {"site": "O2", "mean": -1.52, "tensor": [[-1.27, -0.69, 0.15], [-0.43, -2.2, 0.23], [0.11, 0.3, -1.09]]}, {"site": "O3", "mean": -1.42, "tensor": [[-1.15, 0.34, 0.41], [0.2, -1.35, -0.47], [0.22, -0.52, -1.76]]}, {"site": "N", "mean": -0.45, "tensor": [[-0.56, -0.01, 0.03], [0.01, -0.34, -0.09], [-0.07, 0, -0.46]]}, {"site": "H1", "mean": 0.18, "tensor": [[0.19, -0.02, 0.03], [0.04, 0.17, 0], [-0.02, -0.04, 0.18]]}, {"site": "H2", "mean": 0.15, "tensor": [[0.16, 0.03, 0.02], [0.01, 0.08, 0.01], [-0.02, -0.01, 0.21]]}, {"site": "H3", "mean": 0.14, "tensor": [[0.13, -0.04, -0.01], [-0.07, 0.08, -0.03], [0.01, -0.01, 0.22]]}, {"site": "H4", "mean": 0.15, "tensor": [[0.14, 0.03, -0.01], [0.04, 0.12, -0.08], [0.06, -0.02, 0.17]]}, {"site": "S", "mean": 3.2, "tensor": [[3.02, 0.26, -0.29], [0.09, 3.39, 0.05], [0, -0.07, 3.18]]}], "infrared_active_frequencies_cm-1": [29, 33, 41, 52, 74, 75, 79, 89, 103, 121, 126, 132, 154, 160, 174, 176, 179, 199, 204, 227, 240, 307, 314, 347, 363, 372, 382, 426, 427, 486, 491, 540, 542, 566, 571, 603, 609, 669, 670, 745, 745, 752, 752, 849, 853, 925, 933, 995, 998, 1020, 1024, 1031, 1032, 1038, 1044, 1083, 1083, 1098, 1100, 1136, 1136, 1168, 1179, 1207, 1214, 1234, 1244, 1309, 1311, 1336, 1337, 1437, 1438, 1501, 1504, 1583, 1583, 1619, 1621, 3176, 3177, 3191, 3192, 3198, 3199, 3213, 3214], "permittivity_that_each_adds": null, "other_optical_frequencies_cm-1": [], "highest_polar_longitudinal_frequency_cm-1": 3214}, "ground_state": {"method": "r²SCAN+rVV10", "program": "dft", "energy_above_hull_meV_per_atom": 286, "magnetic_order": "none"}, "notes_on_the_results": {"notes": ["Light that passes straight through the layers has indices of 1.767 and 1.932, which differ by 0.165.", "The static permittivity is too unsure to count as a result. It rests on a polar vibration so soft, at 33 cm⁻¹, that a small error in the forces would change it by more than a fifth. As calculated, the static permittivity would be 8.72 along b, and from 4.92 to 8.15 in the plane of a and c, with a mean of 7.26. The lowest vibration that adds 0.1 or more is at 29 cm⁻¹ (kinetic energy 74% Ag and 12% O). The polar vibrations' mean frequency, weighted by what each adds and taken over inverse squares, is only roughly 38 cm⁻¹.", "The lowest optical vibration's kinetic energy is 74% Ag and 12% O, and the highest one's 92% H."]}, "run_times": {"this_property": ["r²SCAN+rVV10 finite-difference Γ-point phonons with their ground state (30 atoms, 50 k-points): 21 min on 16 vCPUs (Intel Xeon).", "r²SCAN DFPT permittivity and Born charges with their ground state (30 atoms, 50 k-points, further k-points of its own for the field's response): 12 s on 16 vCPUs (AMD EPYC).", "Together these used 5.6 vCPU-hours."]}}